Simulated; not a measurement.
{"film": "hydrogenated amorphous silicon carbide (SiC:H) with 42% H", "guest": "Na", "charge": "+1", "method": "Plane-wave PAW DFT in our DFT code, at Γ, in fixed periodic cells with one added atom of the guest. Many starts were proposed by a learned potential, and r²SCAN found every structure here, with a cutoff of 330 eV, coarse grids and a held total spin. Energies are single points at those structures, with a free spin and the program's search for lower electronic states, in r²SCAN, r²SCAN+rVV10 and PBEsol at 570 eV, and in HSE06 and DD-PBE0 at 510 eV. (The cutoffs are smooth, and the program's warnings quote their upper ends, 10% higher.) Another method may prefer another site, spin or path than r²SCAN's. DD-PBE0 is PBE0 with 1/ε∞ of exact exchange, here 0.24. A full shell with a wide gap was tested for a magnetic state only in r²SCAN. There is no spin–orbit coupling, and no thermal or zero-point term. A cell's highest filled and lowest empty Kohn–Sham levels are given where they lie at the guest, shifted for its images, which can put them outside the gap.", "cells": "The film is modelled by 5 periodic cells, with no surface, which were chosen from 12 for a low energy and a wide gap. Each was built from chosen groups, with no dangling bond, by Wooten, Winer and Weaire's bond switching on our own rough springs, at a chosen 1.95 g/cm³, so its chemistry is assumed, and a deposited film has more defects. The learned potential PET-MAD-S 1.6 then relaxed each, with or without a brief anneal, and kept whichever of 70 or more local disturbances lowered it, and r²SCAN+rVV10 relaxed it to zero stress. This record uses 3 of them.", "check_against_measurements": "This film and charge haven't been checked. In the method's main check, which it missed, singly charged ions' barriers in SiO₂ and As₂Se₃ were about a quarter too low. Six looser comparisons were from 56% too low to 31% too high, and four disputed or doubtful measurements were missed by factors of 2 to 9.", "known_errors": "Cells' barriers scatter by a median 21% of their mean. A missed chain leaves a barrier too high, and a missed site too low. Searched twice as hard from another seed, 11 barriers under 2.8 eV moved by a mean of 7% (37% at worst). Higher ones are usually too high: 11 moved by a mean of 12% (39% at worst), mostly downwards. The RPA, at r²SCAN's structures, differed from 113 full shells' barriers by a mean of 4%, and VASP's r²SCAN from 14 barriers by 1%. In cells four times as large, 9 barriers at charge +1 moved by a mean of 1.4%, and 3 other saddles weren't found again. Real films have rarer and deeper traps, and other defects, than a few small cells do.", "film_alone": {"atoms_in_a_cell": {"Si": 40, "C": 44, "H": 60}, "density_g_per_cm3": 1.98, "r²SCAN_permittivity_at_Γ_as_a_median_of_three_cells": {"static": 5.76, "optical": 4.25}, "gap_at_Γ_eV": {"r²SCAN": 3.09, "r²SCAN+rVV10": 3.06, "PBEsol": 2.67, "HSE06": 3.7, "DD-PBE0": 4.37}}, "definitions": "A cell's barrier is the highest top on the lowest chain of hops found that takes the guest from its lowest site to a site at least 10 Å away, and counts from the lowest site. The search, in r²SCAN, pulled the guest from the low sites in many directions, ran elastic bands between some of them, converged the saddles that mattered, and relaxed to both sides of each. The other methods were run only at the first site and r²SCAN's one or two highest tops, so they can miss their own highest. It's that atom's own barrier, with no field and no other defect. The charge is the whole cell's, and the barrier has no correction for its images. The film's strain energy is that of its atoms as they stand, with the guest taken away, over the untouched film. Its lasting change compares the last site with the first, each emptied and relaxed. Two of the film's atoms count as bonded up to 0.33 Å over their covalent radii's sum, unless both are Si, Ge, B or P and they share two or more N, O or C neighbours. A bond is listed as broken or made only if their distance also changes by over 0.5 Å, and a metal's contacts with metals, Si or Ge aren't listed.", "this_charge's_mean_energy_over_the_stablest_at_mid-gap_eV": {"r²SCAN": 0.0, "HSE06": 0.0}, "mean_barrier_eV": {"r²SCAN": 0.75, "r²SCAN+rVV10": 0.75, "PBEsol": 0.7, "HSE06": 0.73, "DD-PBE0": 0.73}, "methods_spread_percent_of_r²SCAN's": 7, "methods_agree_on_the_cells'_order": true, "rates": {"about": "log₁₀ of the rate a second of such a move, from each method's mean barrier, with an assumed prefactor of 10¹³ a second, no field, and the film and the charge unchanged. An error of 0.2 eV is 1.5 powers of ten at 400 °C.", "100 °C": {"r²SCAN": 2.9, "r²SCAN+rVV10": 2.9, "PBEsol": 3.5, "HSE06": 3.1, "DD-PBE0": 3.1, "r²SCAN's_slowest_and_fastest_cells": [1.1, 5.7]}, "400 °C": {"r²SCAN": 7.4, "r²SCAN+rVV10": 7.4, "PBEsol": 7.8, "HSE06": 7.5, "DD-PBE0": 7.5, "r²SCAN's_slowest_and_fastest_cells": [6.4, 8.9]}}, "by_cell": {"cell 1": {"search": "146 pulls and 5 bands met 26 sites and 5 converged saddles, in 4,107 force calls, of which the last 3,649 gained little or nothing.", "barrier_eV": {"r²SCAN": 0.88, "r²SCAN+rVV10": 0.89, "PBEsol": 0.78, "HSE06": 0.86, "DD-PBE0": 0.86, "RPA on r²SCAN's orbitals, at Γ only, with a screening cutoff of 400 eV": 0.89}, "r²SCAN": {"lowest_site": {"film's_bonds_changed": "none", "neighbours_Å": "H 2.20, H 2.25, H 2.37, H 2.42, H 2.44, H 2.45, H 2.47, H 2.51", "cell's_moment_μB": 0, "film's_strain_energy_eV": 0.12, "atoms_within_3.6_Å_of_the_guest_xyz": "H 1.42 -0.18 -1.67; H 1.37 0.48 1.72; H 1.55 1.76 -0.31; H -1.97 -1.39 0.08; H -1.04 2.20 0.23; H -0.74 1.30 -1.94; H -0.60 -0.20 2.38; H -2.32 0.93 0.20; C -2.10 1.99 0.06; H 1.10 -2.46 1.40; H 3.09 -0.54 0.33; H -1.24 -1.86 2.33; C -0.19 1.55 -2.85; C -0.75 -1.12 2.97; Si 1.50 0.76 -2.85; H -1.92 -0.30 -2.70; H -2.33 2.29 -0.96; H 0.90 2.88 1.63; Si -2.95 -1.71 -1.03"}, "highest_top": {"distance_from_the_lowest_site_Å": 7.5, "film's_bonds_changed_since_then": "none", "neighbours_Å": "H 1.91, H 2.10, H 2.14, H 2.43, C 2.51, Si 2.68", "cell's_moment_μB": 0, "film's_strain_energy_eV": 0.5, "atoms_within_3.6_Å_of_the_guest_xyz": "H 0.68 0.09 -1.78; H 0.82 1.83 -0.62; H -0.43 1.35 1.61; H -2.41 0.14 0.31; C -0.19 -1.31 2.14; C 0.09 -0.33 -2.58; Si -1.37 -2.10 0.93; H 2.18 1.54 0.48; Si 0.01 0.45 2.72; C 1.87 2.07 -0.43; H -1.94 1.26 -1.65; C -2.72 -0.90 0.45; C -0.69 -2.92 -0.60; H -0.37 2.34 -1.95; Si -0.74 -2.02 -2.36; H 2.75 -0.09 -1.67; Si -1.65 0.40 -2.83; H 2.44 0.66 2.52"}, "hops": [{"top_eV": 0.23, "neighbours_at_the_top_Å": "H 2.10, H 2.19, H 2.31, H 2.38", "next_site_eV": 0.08, "neighbours_there_Å": "H 2.16, H 2.17, H 2.24, H 2.30, H 2.40", "guest_moves_Å": 4.5, "film's_largest_move_Å": 0.3, "lesser_sites_passed": 1}, {"top_eV": 0.88, "neighbours_at_the_top_Å": "H 1.91, H 2.10, H 2.14, H 2.43, C 2.51, Si 2.68", "next_site_eV": 0.15, "neighbours_there_Å": "H 2.34, H 2.35, H 2.54, C 2.71, C 2.73", "guest_moves_Å": 5.2, "film's_largest_move_Å": 0.3}, {"top_eV": 0.74, "neighbours_at_the_top_Å": "H 2.00, H 2.12, H 2.14, H 2.15, H 2.44, H 2.57", "next_site_eV": 0.65, "neighbours_there_Å": "H 2.03, H 2.10, H 2.16, H 2.29, H 2.35, H 2.40, H 2.42, H 2.46", "guest_moves_Å": 3.9, "film's_largest_move_Å": 0.7}], "film's_bonds_changed_at_the_end": "none", "lasting_change_in_the_film_eV": 0.0}}, "cell 2": {"search": "164 pulls and 2 bands met 47 sites and 19 converged saddles, in 5,182 force calls, of which the last 3,707 gained little or nothing.", "barrier_eV": {"r²SCAN": 0.81, "r²SCAN+rVV10": 0.82, "PBEsol": 0.75, "HSE06": 0.77, "DD-PBE0": 0.78}, "r²SCAN": {"lowest_site": {"film's_bonds_changed": "none", "neighbours_Å": "H 2.16, H 2.26, H 2.30, H 2.30, H 2.36, H 2.41", "cell's_moment_μB": 0, "film's_strain_energy_eV": 0.2, "atoms_within_3.6_Å_of_the_guest_xyz": "H -0.70 -0.19 -2.04; H 0.64 -1.85 1.14; H 1.96 1.05 -0.58; H -2.24 0.33 -0.41; H 1.35 1.22 1.50; H -0.21 2.00 1.33; C -0.99 2.52 0.76; C 1.67 0.50 2.25; Si -2.46 1.39 0.66; Si 1.87 -1.30 1.80; H -0.60 -2.82 -0.47; H -0.57 2.87 -0.18; H 0.99 -2.68 -1.18; Si -0.64 -1.56 -2.65; C -0.07 -2.85 -1.42; H -0.55 -1.24 3.00; H 1.06 0.64 3.14; Si 3.35 0.50 -0.32; C 3.19 -1.24 0.42; C -2.59 0.45 2.27; H -2.30 -2.62 0.04; H 1.49 1.40 -2.85"}, "highest_top": {"distance_from_the_lowest_site_Å": 8.8, "film's_bonds_changed_since_then": "none", "neighbours_Å": "H 1.89, H 2.00, H 2.30, H 2.36, H 2.55, Si 2.66", "cell's_moment_μB": 0, "film's_strain_energy_eV": 0.45, "atoms_within_3.6_Å_of_the_guest_xyz": "H 1.62 0.54 -0.81; H 0.36 1.22 1.53; H 0.06 -0.57 -2.23; H -1.61 -0.36 -1.69; C -2.27 -0.45 -0.82; H -0.25 -1.12 2.27; Si -1.86 -1.85 0.41; H 0.20 -2.69 -0.70; C -1.30 -1.39 2.14; Si 2.73 1.08 0.02; H 2.31 -0.80 1.76; Si -0.65 2.21 2.01; Si -2.88 1.22 -0.09; C -0.83 -3.05 -0.59; C 0.68 -0.58 -3.12; H 2.15 0.83 2.29; C 2.81 0.17 1.71; H 1.71 -0.39 -2.81; C -1.80 2.74 0.61"}, "hops": [{"top_eV": 0.24, "neighbours_at_the_top_Å": "H 1.99, H 2.04, H 2.21, H 2.41, H 2.42, H 2.43", "next_site_eV": 0.08, "neighbours_there_Å": "H 2.14, H 2.18, H 2.21, H 2.43, H 2.44", "guest_moves_Å": 2.7, "film's_largest_move_Å": 0.3}, {"top_eV": 0.42, "neighbours_at_the_top_Å": "H 2.06, H 2.12, H 2.19, Si 2.90, C 2.93", "next_site_eV": 0.15, "neighbours_there_Å": "H 2.30, H 2.32, H 2.43, H 2.43, H 2.56", "guest_moves_Å": 5.0, "film's_largest_move_Å": 1.7, "lesser_sites_passed": 1}, {"top_eV": 0.45, "neighbours_at_the_top_Å": "H 2.01, H 2.04, H 2.05, H 2.07", "next_site_eV": 0.31, "neighbours_there_Å": "H 2.11, H 2.23, H 2.23, H 2.30, H 2.31, H 2.32, H 2.37, H 2.45", "guest_moves_Å": 4.2, "film's_largest_move_Å": 0.7, "lesser_sites_passed": 2}, {"top_eV": 0.64, "neighbours_at_the_top_Å": "H 1.99, H 2.05, H 2.11, H 2.25, H 2.35", "next_site_eV": 0.45, "neighbours_there_Å": "H 2.13, H 2.13, H 2.18, H 2.24, H 2.25, H 2.41, C 2.52, Si 2.87", "guest_moves_Å": 2.6, "film's_largest_move_Å": 1.6, "lesser_sites_passed": 1}, {"top_eV": 0.75, "neighbours_at_the_top_Å": "H 1.93, H 1.99, H 2.17, H 2.29, H 2.52, C 2.88", "next_site_eV": 0.32, "neighbours_there_Å": "H 2.22, H 2.37, H 2.40, H 2.42, H 2.52, H 2.52", "guest_moves_Å": 3.1, "film's_largest_move_Å": 0.3}, {"top_eV": 0.81, "neighbours_at_the_top_Å": "H 1.89, H 2.00, H 2.30, H 2.36, H 2.55, Si 2.66", "next_site_eV": 0.0, "neighbours_there_Å": "H 2.16, H 2.26, H 2.30, H 2.30, H 2.36, H 2.41", "guest_moves_Å": 4.4, "film's_largest_move_Å": 0.1, "lesser_sites_passed": 1}], "film's_bonds_changed_at_the_end": "none", "lasting_change_in_the_film_eV": 0.0}}, "cell 3": {"search": "96 pulls and 8 bands met 23 sites and 17 converged saddles, in 4,142 force calls, of which the last 3,807 gained little or nothing.", "barrier_eV": {"r²SCAN": 0.54, "r²SCAN+rVV10": 0.54, "PBEsol": 0.56, "HSE06": 0.56, "DD-PBE0": 0.56}, "r²SCAN": {"lowest_site": {"film's_bonds_changed": "none", "neighbours_Å": "H 2.14, H 2.22, H 2.24, H 2.35, C 2.73, C 2.90, Si 2.98", "cell's_moment_μB": 0, "film's_strain_energy_eV": 0.17, "atoms_within_3.6_Å_of_the_guest_xyz": "H 0.66 0.71 -1.91; H -1.10 -1.14 -1.56; H -1.86 -0.13 1.24; H 0.25 -0.56 2.26; C 2.43 -1.24 0.20; H 1.43 1.54 1.79; C -0.24 -2.87 0.38; H -1.11 -2.56 0.95; Si 1.33 -2.35 1.26; Si -0.61 -2.57 -1.41; C 0.88 -1.33 2.77; Si 3.23 0.48 0.30; C 2.46 1.18 1.86; H -3.02 0.90 -1.07; Si 1.73 1.68 -2.35; H -0.06 3.10 -1.75; Si -3.26 0.43 1.38; Si 2.48 -2.15 -1.41"}, "highest_top": {"distance_from_the_lowest_site_Å": 10.1, "film's_bonds_changed_since_then": "none", "neighbours_Å": "H 2.15, H 2.22, H 2.37, H 2.43", "cell's_moment_μB": 0, "film's_strain_energy_eV": 0.17, "atoms_within_3.6_Å_of_the_guest_xyz": "H 2.05 0.26 0.60; H -1.46 -1.66 -0.17; H 0.66 -2.11 0.83; H -2.06 1.21 0.47; C -2.59 0.45 1.05; H -2.06 0.29 1.99; H 0.12 2.16 1.90; C 2.98 -0.32 0.58; Si -2.86 -1.11 0.02; H 1.02 0.99 2.89; H 2.21 2.27 -0.84; H 1.04 -0.80 -3.10; C 1.28 -2.82 1.42; H -0.53 -1.75 2.96; H 0.32 1.60 -3.09; H -0.47 3.30 -1.04; C 0.41 1.89 2.93"}, "hops": [{"top_eV": 0.35, "neighbours_at_the_top_Å": "H 2.04, H 2.20, H 2.23", "next_site_eV": 0.09, "neighbours_there_Å": "H 2.16, H 2.27, H 2.31, H 2.34, H 2.35, H 2.36, H 2.54", "guest_moves_Å": 5.3, "film's_largest_move_Å": 0.3, "lesser_sites_passed": 1}, {"top_eV": 0.44, "neighbours_at_the_top_Å": "H 2.07, H 2.14, H 2.18", "next_site_eV": 0.24, "neighbours_there_Å": "H 2.15, H 2.23, H 2.27, H 2.34, H 2.36, H 2.45, H 2.55, Si 2.93", "guest_moves_Å": 3.0, "film's_largest_move_Å": 0.9}, {"top_eV": 0.31, "neighbours_at_the_top_Å": "H 2.13, H 2.23, H 2.27, H 2.39, H 2.42, H 2.44, H 2.46, Si 2.93", "next_site_eV": 0.24, "neighbours_there_Å": "H 2.15, H 2.23, H 2.27, H 2.34, H 2.36, H 2.45, H 2.55, Si 2.92", "guest_moves_Å": 0.0, "film's_largest_move_Å": 1.8}, {"top_eV": 0.44, "neighbours_at_the_top_Å": "H 2.07, H 2.14, H 2.18", "next_site_eV": 0.09, "neighbours_there_Å": "H 2.16, H 2.27, H 2.32, H 2.34, H 2.35, H 2.37, H 2.57", "guest_moves_Å": 3.0, "film's_largest_move_Å": 1.0}, {"top_eV": 0.19, "neighbours_at_the_top_Å": "H 2.22, H 2.25, H 2.50, H 2.50", "next_site_eV": 0.09, "neighbours_there_Å": "H 2.21, H 2.26, H 2.41, H 2.41, H 2.45", "guest_moves_Å": 2.6, "film's_largest_move_Å": 0.5}, {"top_eV": 0.54, "neighbours_at_the_top_Å": "H 2.15, H 2.22, H 2.37, H 2.43", "next_site_eV": 0.0, "neighbours_there_Å": "H 2.14, H 2.23, H 2.25, H 2.35, C 2.73, C 2.91, Si 2.98", "guest_moves_Å": 6.3, "film's_largest_move_Å": 0.2, "lesser_sites_passed": 1}], "film's_bonds_changed_at_the_end": "none", "lasting_change_in_the_film_eV": 0.0}}}, "run_times": ["further relaxations at one charge, in r²SCAN at the searches' cutoff, in our DFT code, 3 runs (145 atoms): 560 to 1,251 s each on 8 vCPUs (AMD EPYC).", "a stretch of the search for hops, in r²SCAN at the searches' cutoff, in our DFT code, 5 runs (145 atoms): 1,071 to 7,252 s each on 8 vCPUs (AMD EPYC).", "single points in r²SCAN, with the search for lower states, in our DFT code, 8 runs (144 to 145 atoms): 103 to 334 s each on 8 vCPUs (AMD EPYC, Intel Xeon).", "single points in r²SCAN, then r²SCAN+rVV10, then PBEsol, with the search for lower states, in our DFT code, 9 runs (145 atoms): 70 to 107 s each on 8 vCPUs (AMD EPYC).", "single points in HSE06, then DD-PBE0, with the search for lower states, in our DFT code, 9 runs (145 atoms): 16 to 23 s each on one H200.", "relaxations of the film with the guest taken out, in r²SCAN at the searches' cutoff, in our DFT code, 3 runs (144 atoms): 149 to 210 s each on 4 vCPUs (AMD EPYC, Intel Xeon).", "single point with r²SCAN, then the RPA, in our DFT code, 3 runs (145 atoms): 35 to 38 s each on one H200.", "bands that could complete a lower chain, in r²SCAN at the searches' cutoff, in our DFT code (145 atoms): 32 s on one H100."]}